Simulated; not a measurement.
{"formula": "Sr2CoO4", "space_group": "Pmmn", "property": "Bader charges", "method": {"name": "r²SCAN+U (U = 2.3 eV on Co), with Bader's analysis of the density", "program": "our DFT code", "known_error": "In our tests on over 100 crystals, our DFT code's and VASP's mean charges of an element differed by 0.01 e in the median, and by about 0.3 e at most, in perchlorates, where our DFT code's match a calculation with all the electrons."}, "notes": ["Sites are numbered by element in the order of the structure's list, and are given only where an element's atoms differ by 0.05 e or more.", "A Bader charge is not an oxidation state: in a salt it's usually smaller, and in an alloy it also counts how the atoms share the space.", "Our own script averages the atoms' charges, and gives any maximum of the density on a bond between two like atoms of a non-metal or metalloid to those atoms.", "Electrons between the atoms, as in an electride, count as an atom's unless the density has a maximum there.", "The remaining notes are on the crystal's structure and ground state.", "r²SCAN+U can choose the wrong magnetic order, or give one to a crystal that really has none."], "caution": "The crystal's structure or ground state is in some doubt; see the notes after the results.", "values": {"mean_charges_e": {"Sr": 1.6, "Co": 1.74, "O": -1.23}, "charges_of_unlike_sites_e": {"O1": -1.15, "O2": -1.16, "O3": -1.24, "O4": -1.21, "O5": -1.29, "O6": -1.27}, "mean_basin_volumes_Å3": {"Sr": 16.1, "Co": 6.8, "O": 13.2}}, "structure": {"origin_choice": 2, "cell": {"a": 3.905, "b": 12.344, "c": 7.621}, "sites": [["Sr", "4e", 0.25, 0.6088, 0.1206], ["Sr", "4e", 0.25, 0.6082, 0.6289], ["Co", "2a", 0.25, 0.25, 0.1257], ["Co", "2a", 0.25, 0.25, 0.6249], ["O", "2a", 0.25, 0.25, 0.3597], ["O", "2a", 0.25, 0.25, 0.8912], ["O", "2b", 0.25, 0.75, 0.3757], ["O", "2b", 0.25, 0.75, 0.8739], ["O", "4e", 0.25, 0.09, 0.1265], ["O", "4e", 0.25, 0.0974, 0.6242]], "relaxed_in": "r²SCAN+U (U = 2.3 eV on Co)", "starting_structure": "a calculated one from the Materials Project"}, "ground_state": {"method": "r²SCAN+U", "program": "our DFT code", "energy_above_hull_meV_per_atom": 6, "magnetic_order": "ferromagnetic", "kind_of_order_is_decided_in_this_method": false}, "notes_on_the_results": {"notes": ["The remaining notes are on the crystal's structure and ground state.", "Another structure of this formula, one from the Materials Project in space group C2/m, lies 5 meV per atom below the crystal.", "The magnetic order is undecided, since the lowest states are too close to rank with confidence.", "The crystal comes out as a metal with its U, which suits insulators: a U favours moments, and an order of charges or orbitals that would open a gap can be missed."]}, "run_times": {"this_property": ["Our DFT code, r²SCAN+U single point with Bader charges (28 atoms, 264 k-points, spin-polarised): 72 s on 16 vCPUs (Intel Xeon)."]}}